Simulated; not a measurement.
{"pair": "Ag–Te", "atomic_numbers": [47, 52], "series": ["Short-range repulsion between Ag and another atom", "Short-range repulsion between Te and another atom"], "about": "The energy of two neutral atoms as they're pushed together, over that of the separate atoms in the same method. It sets how an ion scatters and slows in plasma etching, sputtering and implantation. Each value is that of the lowest electronic state found with the nuclei at rest. A real collision can be too fast to stay in that state, and can eject electrons, and in a solid the neighbours change the last few eV.", "method": "All-electron calculations in PySCF, spin-unrestricted, with scalar relativity (spin-free X2C), Gaussian nuclei, density fitting and no spin–orbit coupling. The basis is Dyall's uncontracted all-electron triple-zeta one, to which we added even-tempered diffuse functions, and d and f functions in its gaps. It has no counterpoise correction. Of the functionals, r²SCAN is the main one, and only ωB97M-V has a term for dispersion.", "search": "At each distance r²SCAN searched the spins and the numbers of filled σ, π, δ and φ orbitals, in the like double-zeta basis, with real orbitals and the symmetry C2v. It moved one electron at a time, tried the neighbouring distances' configurations and orbitals, and tried opposite spins on the two atoms. The other methods ranked up to twelve of its configurations within 2 eV of its lowest, in that basis. Its own lowest few and each of theirs were then run in the triple-zeta basis, where each method gives its lowest. They all start from r²SCAN's orbitals, so they can miss a state that it puts higher or lacks, as where Hartree–Fock would part the two spins further, or slide into another of the same symmetry. No solution's stability was tested, so one may be a saddle point, and too high. For each free atom, up to eight within 2 eV were run in every method. A d-block atom was also run from every high-spin filling of its s and d orbitals, and of their hybrids. Under about 100 eV, Hartree–Fock then made a like search of its own for the pair, and gives the lower of its two results. MP2 and CCSD(T) weren't run on that search's states.", "correlated_methods": "CCSD(T) is unrestricted MP2 in the triple-zeta basis, plus the difference between CCSD(T) and MP2 in the double-zeta one, without its highest empty orbitals. For the pair it's the lowest over the configurations that are lowest in r²SCAN, ωB97M-V or MP2. A run with an amplitude over 0.6 has broken down, and isn't counted, for the pair or for an atom. CCSD(T) also needs the same Hartree–Fock determinant in both bases. So under 100 eV it isn't given where a jump in the difference between their MP2 correlation energies suggests otherwise, as at about 0.2% of points. MP2 and CCSD(T) correlate the outer 33 of the 99 electrons, and are given only at distances where a gap still lies between those and the rest. In MP2 tests of four heavy pairs that freeze shallow shells, that raised the repulsion by up to 4% at 20 to 110 eV, and by up to 16% at a few eV.", "formulas": "ZBL, Kr–C and Molière aren't calculations of this pair. They're the general screened Coulomb formulas that simulators of sputtering and implantation use, with the last two on Firsov's screening length, as in SDTrimSP's manual (Mutzke et al., report IPP 2019-02).", "numerical_checks": "A sample of 89 pairs was searched again, about twice as widely. Atoms with open d shells are the hardest to search, and there is one such atom in 39 of those pairs, and two in 14. Of the sample's 1845 distances, the second search was over 0.05 eV lower at 5 (at worst by 0.08 eV, for Mg–La at 2.2 Å, or 4% of its energy of 2.11 eV), and the first at 4 (at worst by 0.12 eV, for Br–Zr at 2 Å, or 7.1% of its energy of -1.67 eV). At 24 test geometries of 12 pairs, a much finer grid, exact integrals on the same density, and dropping fewer nearly dependent functions each moved r²SCAN's repulsion by at most 0.004 eV, and at most 0.7%.", "lab_check": "This sort of pair hasn't been checked against measurements, which we have only for pairs of noble gases. Pairs of noble gases missed our check against 26 curves of 14 pairs, which were fitted to the scattering of fast beams between 1954 and 1974, and mostly come from one review (Leonas, Sov. Phys. Usp. 15, 266 (1973)). At the middles of those curves, from 0.4 to 78 eV, r²SCAN's closest approach is off by a mean 5.4% (the mark was 5%, the signed mean is +3.7% and the worst 13%), CCSD(T)'s by 5.4% and the ZBL formula's by 9.7%. In its changes between pairs, of a mean 0.61 Å, r²SCAN is off by 21% (the mark was a third), with the right sign in 219 of the 222 over 0.1 Å.", "free_atoms_in_r²SCAN": {"Ag": {"spin": 1, "highest_filled_level_eV": -4.94}, "Te": {"spin": 2, "highest_filled_level_eV": -5.5}}, "energies_eV": [{"distance_Å": 0.35, "r²SCAN": 9130.7, "LDA": 9104.0, "PBE0": 9124.6, "ωB97M-V": 9130.2, "Hartree–Fock": 9145.8, "ZBL": 9411.5, "Kr–C": 8711.0, "Molière": 9831.7}, {"distance_Å": 0.4, "r²SCAN": 6332.0, "LDA": 6310.6, "PBE0": 6328.0, "ωB97M-V": 6332.6, "Hartree–Fock": 6346.3, "ZBL": 6492.6, "Kr–C": 5969.7, "Molière": 7045.9}, {"distance_Å": 0.45, "r²SCAN": 4594.4, "LDA": 4576.3, "PBE0": 4591.7, "ωB97M-V": 4595.6, "Hartree–Fock": 4609.2, "ZBL": 4605.4, "Kr–C": 4200.6, "Molière": 5158.0}, {"distance_Å": 0.5, "r²SCAN": 3419.8, "LDA": 3403.4, "PBE0": 3418.0, "ωB97M-V": 3421.6, "Hartree–Fock": 3437.2, "ZBL": 3341.3, "Kr–C": 3021.2, "Molière": 3835.4}, {"distance_Å": 0.6, "r²SCAN": 1944.4, "LDA": 1930.5, "PBE0": 1942.8, "ωB97M-V": 1945.9, "Hartree–Fock": 1961.5, "ZBL": 1853.6, "Kr–C": 1646.7, "Molière": 2192.2}, {"distance_Å": 0.7, "r²SCAN": 1123.6, "LDA": 1113.5, "PBE0": 1123.2, "ωB97M-V": 1125.6, "Hartree–Fock": 1137.6, "ZBL": 1083.9, "Kr–C": 946.5, "Molière": 1292.2}, {"distance_Å": 0.8, "r²SCAN": 682.7, "LDA": 675.4, "PBE0": 682.6, "ωB97M-V": 684.6, "Hartree–Fock": 693.4, "ZBL": 659.1, "Kr–C": 565.3, "Molière": 778.2}, {"distance_Å": 0.9, "r²SCAN": 433.4, "LDA": 427.7, "PBE0": 433.5, "ωB97M-V": 435.0, "Hartree–Fock": 441.5, "MP2": 434.5, "CCSD(T)": 436.1, "ZBL": 413.4, "Kr–C": 347.3, "Molière": 476.2}, {"distance_Å": 1.0, "r²SCAN": 278.1, "LDA": 273.4, "PBE0": 278.2, "ωB97M-V": 279.5, "Hartree–Fock": 285.8, "MP2": 278.3, "CCSD(T)": 280.2, "ZBL": 266.1, "Kr–C": 217.8, "Molière": 295.1}, {"distance_Å": 1.1, "r²SCAN": 177.3, "LDA": 173.6, "PBE0": 177.5, "ωB97M-V": 178.4, "Hartree–Fock": 183.1, "MP2": 177.1, "CCSD(T)": 178.5, "ZBL": 175.2, "Kr–C": 138.7, "Molière": 184.7}, {"distance_Å": 1.2, "r²SCAN": 112.9, "LDA": 109.9, "PBE0": 113.0, "ωB97M-V": 113.6, "Hartree–Fock": 117.1, "MP2": 112.4, "CCSD(T)": 113.5, "ZBL": 117.7, "Kr–C": 89.4, "Molière": 116.6}, {"distance_Å": 1.3, "r²SCAN": 72.17, "LDA": 69.7, "PBE0": 72.31, "ωB97M-V": 72.74, "Hartree–Fock": 75.51, "MP2": 71.48, "CCSD(T)": 72.48, "ZBL": 80.55, "Kr–C": 58.15, "Molière": 74.11}, {"distance_Å": 1.4, "r²SCAN": 45.86, "LDA": 43.75, "PBE0": 46.1, "ωB97M-V": 46.53, "Hartree–Fock": 49.18, "MP2": 45.1, "CCSD(T)": 46.05, "ZBL": 56.05, "Kr–C": 38.11, "Molière": 47.39}, {"distance_Å": 1.5, "r²SCAN": 28.95, "LDA": 27.11, "PBE0": 29.21, "ωB97M-V": 29.54, "Hartree–Fock": 32.04, "MP2": 28.22, "CCSD(T)": 29.09, "ZBL": 39.6, "Kr–C": 25.13, "Molière": 30.45}, {"distance_Å": 1.6, "r²SCAN": 17.97, "LDA": 16.34, "PBE0": 18.24, "ωB97M-V": 18.49, "Hartree–Fock": 20.85, "MP2": 17.31, "CCSD(T)": 18.08, "ZBL": 28.36, "Kr–C": 16.65, "Molière": 19.66}, {"distance_Å": 1.8, "r²SCAN": 6.027, "LDA": 4.721, "PBE0": 6.285, "ωB97M-V": 6.423, "Hartree–Fock": 8.536, "MP2": 5.569, "CCSD(T)": 6.158, "ZBL": 15.08, "Kr–C": 7.405, "Molière": 8.285}, {"distance_Å": 2.0, "r²SCAN": 0.864, "LDA": -0.202, "PBE0": 1.083, "ωB97M-V": 1.132, "Hartree–Fock": 2.983, "MP2": 0.611, "CCSD(T)": 1.016, "ZBL": 8.338, "Kr–C": 3.336, "Molière": 3.535}, {"distance_Å": 2.2, "r²SCAN": -1.272, "LDA": -2.144, "PBE0": -1.1, "ωB97M-V": -1.114, "Hartree–Fock": 0.467, "MP2": -1.357, "CCSD(T)": -1.109, "ZBL": 4.75, "Kr–C": 1.518, "Molière": 1.524}, {"distance_Å": 2.4, "r²SCAN": -2.019, "LDA": -2.737, "PBE0": -1.889, "ωB97M-V": -1.942, "Hartree–Fock": -0.604, "MP2": -1.977, "CCSD(T)": -1.852, "ZBL": 2.768, "Kr–C": 0.697, "Molière": 0.662}], "closest_approach": {"about": "The turning point of a head-on collision with that energy in the centre-of-mass frame, by interpolating each method's energies.", "values": [{"energy_eV": 1, "distance_Å": {"r²SCAN": 1.991, "LDA": 1.931, "PBE0": 2.005, "ωB97M-V": 2.008, "Hartree–Fock": 2.142, "MP2": 1.975, "CCSD(T)": 2.001, "ZBL": 2.794, "Kr–C": 2.307, "Molière": 2.301}, "formulas'_errors_in_%_of_r²SCAN's_distance": {"ZBL": 40.3, "Kr–C": 15.8, "Molière": 15.5}, "of_the_methods_but_Hartree–Fock": {"spread_in_%_of_r²SCAN's_distance": 3.9, "against_ZBL": "all stop the atoms closer together"}}, {"energy_eV": 3, "distance_Å": {"r²SCAN": 1.896, "LDA": 1.852, "PBE0": 1.905, "ωB97M-V": 1.909, "Hartree–Fock": 1.999, "MP2": 1.882, "CCSD(T)": 1.901, "ZBL": 2.37, "Kr–C": 2.027, "Molière": 2.039}, "formulas'_errors_in_%_of_r²SCAN's_distance": {"ZBL": 25.0, "Kr–C": 6.9, "Molière": 7.6}, "of_the_methods_but_Hartree–Fock": {"spread_in_%_of_r²SCAN's_distance": 3.0, "against_ZBL": "all stop the atoms closer together"}}, {"energy_eV": 10, "distance_Å": {"r²SCAN": 1.713, "LDA": 1.688, "PBE0": 1.718, "ωB97M-V": 1.721, "Hartree–Fock": 1.766, "MP2": 1.703, "CCSD(T)": 1.715, "ZBL": 1.937, "Kr–C": 1.725, "Molière": 1.756}, "formulas'_errors_in_%_of_r²SCAN's_distance": {"ZBL": 13.1, "Kr–C": 0.7, "Molière": 2.5}, "of_the_methods_but_Hartree–Fock": {"spread_in_%_of_r²SCAN's_distance": 2.0, "against_ZBL": "all stop the atoms closer together"}}, {"energy_eV": 30, "distance_Å": {"r²SCAN": 1.492, "LDA": 1.479, "PBE0": 1.494, "ωB97M-V": 1.497, "Hartree–Fock": 1.515, "MP2": 1.487, "CCSD(T)": 1.493, "ZBL": 1.583, "Kr–C": 1.457, "Molière": 1.503}, "formulas'_errors_in_%_of_r²SCAN's_distance": {"ZBL": 6.1, "Kr–C": -2.3, "Molière": 0.7}, "of_the_methods_but_Hartree–Fock": {"spread_in_%_of_r²SCAN's_distance": 1.2, "against_ZBL": "all stop the atoms closer together"}}, {"energy_eV": 100, "distance_Å": {"r²SCAN": 1.227, "LDA": 1.221, "PBE0": 1.227, "ωB97M-V": 1.229, "Hartree–Fock": 1.236, "MP2": 1.226, "CCSD(T)": 1.228, "ZBL": 1.242, "Kr–C": 1.174, "Molière": 1.234}, "formulas'_errors_in_%_of_r²SCAN's_distance": {"ZBL": 1.3, "Kr–C": -4.3, "Molière": 0.5}, "of_the_methods_but_Hartree–Fock": {"spread_in_%_of_r²SCAN's_distance": 0.6, "against_ZBL": "all stop the atoms closer together"}}, {"energy_eV": 300, "distance_Å": {"r²SCAN": 0.983, "LDA": 0.979, "PBE0": 0.983, "ωB97M-V": 0.984, "Hartree–Fock": 0.989, "MP2": 0.983, "CCSD(T)": 0.985, "ZBL": 0.972, "Kr–C": 0.931, "Molière": 0.997}, "formulas'_errors_in_%_of_r²SCAN's_distance": {"ZBL": -1.1, "Kr–C": -5.3, "Molière": 1.4}, "of_the_methods_but_Hartree–Fock": {"spread_in_%_of_r²SCAN's_distance": 0.5, "against_ZBL": "all stop the atoms farther apart"}}, {"energy_eV": 1000, "distance_Å": {"r²SCAN": 0.723, "LDA": 0.721, "PBE0": 0.723, "ωB97M-V": 0.723, "Hartree–Fock": 0.725, "ZBL": 0.716, "Kr–C": 0.69, "Molière": 0.75}, "formulas'_errors_in_%_of_r²SCAN's_distance": {"ZBL": -0.9, "Kr–C": -4.5, "Molière": 3.8}, "of_the_methods_but_Hartree–Fock": {"spread_in_%_of_r²SCAN's_distance": 0.3, "against_ZBL": "all stop the atoms farther apart"}}, {"energy_eV": 3000, "distance_Å": {"r²SCAN": 0.523, "LDA": 0.522, "PBE0": 0.523, "ωB97M-V": 0.523, "Hartree–Fock": 0.524, "ZBL": 0.517, "Kr–C": 0.501, "Molière": 0.543}, "formulas'_errors_in_%_of_r²SCAN's_distance": {"ZBL": -1.0, "Kr–C": -4.1, "Molière": 3.9}, "of_the_methods_but_Hartree–Fock": {"spread_in_%_of_r²SCAN's_distance": 0.2, "against_ZBL": "all stop the atoms farther apart"}}]}, "momentum_transfer_cross_section": {"about": "The classical scattering integral of 1 − cos θ over the impact area, at that energy in the centre-of-mass frame, by our own quadrature. A calculated curve counts only where it's positive, so the pair's attraction is left out. The nuclear stopping is the energy that the moving atom loses to one at rest, integrated over the impact area, and so is that area times half its loss in a head-on collision. It's for the elements' mean masses, and leaves out electronic stopping.", "values": [{"energy_eV": 100, "area_Å²": {"r²SCAN": 5.37, "LDA": 5.32, "PBE0": 5.38, "ωB97M-V": 5.39, "Hartree–Fock": 5.45, "MP2": 5.36, "CCSD(T)": 5.38, "ZBL": 5.6, "Kr–C": 4.94, "Molière": 5.38}, "formulas'_errors_in_%_of_r²SCAN's_area": {"ZBL": 4.2, "Kr–C": -8.2, "Molière": 0.1}, "nuclear_stopping": {"Ag on Te": {"energy_in_the_laboratory_eV": 185, "eV_Å²": {"r²SCAN": 492.0, "ZBL": 513.0}}, "Te on Ag": {"energy_in_the_laboratory_eV": 218, "eV_Å²": {"r²SCAN": 582.0, "ZBL": 607.0}}}}, {"energy_eV": 300, "area_Å²": {"r²SCAN": 3.55, "LDA": 3.53, "PBE0": 3.55, "ωB97M-V": 3.56, "Hartree–Fock": 3.59, "MP2": 3.55, "CCSD(T)": 3.56, "ZBL": 3.5, "Kr–C": 3.19, "Molière": 3.6}, "formulas'_errors_in_%_of_r²SCAN's_area": {"ZBL": -1.6, "Kr–C": -10.3, "Molière": 1.4}, "nuclear_stopping": {"Ag on Te": {"energy_in_the_laboratory_eV": 554, "eV_Å²": {"r²SCAN": 977.0, "ZBL": 961.0}}, "Te on Ag": {"energy_in_the_laboratory_eV": 655, "eV_Å²": {"r²SCAN": 1160.0, "ZBL": 1140.0}}}}, {"energy_eV": 1000, "area_Å²": {"r²SCAN": 2.01, "LDA": 2.0, "PBE0": 2.01, "ωB97M-V": 2.01, "Hartree–Fock": 2.02, "ZBL": 1.96, "Kr–C": 1.81, "Molière": 2.13}, "formulas'_errors_in_%_of_r²SCAN's_area": {"ZBL": -2.6, "Kr–C": -9.7, "Molière": 5.8}, "nuclear_stopping": {"Ag on Te": {"energy_in_the_laboratory_eV": 1845, "eV_Å²": {"r²SCAN": 1840.0, "ZBL": 1790.0}}, "Te on Ag": {"energy_in_the_laboratory_eV": 2183, "eV_Å²": {"r²SCAN": 2180.0, "ZBL": 2120.0}}}}, {"energy_eV": 3000, "area_Å²": {"r²SCAN": 1.09, "LDA": 1.09, "PBE0": 1.09, "ωB97M-V": 1.09, "Hartree–Fock": 1.1, "ZBL": 1.06, "Kr–C": 0.994, "Molière": 1.18}, "formulas'_errors_in_%_of_r²SCAN's_area": {"ZBL": -2.7, "Kr–C": -9.1, "Molière": 7.9}, "nuclear_stopping": {"Ag on Te": {"energy_in_the_laboratory_eV": 5536, "eV_Å²": {"r²SCAN": 3000.0, "ZBL": 2920.0}}, "Te on Ag": {"energy_in_the_laboratory_eV": 6549, "eV_Å²": {"r²SCAN": 3550.0, "ZBL": 3460.0}}}}]}, "electronic_states": {"about": "In r²SCAN. The screening is the energy as a share of the bare nuclei's repulsion. The spin is the excess of electrons with one spin over those with the other, or 2S. Where S² is well over S(S + 1), the determinant mixes several spin states, and its spin needn't be the true ground state's. Other methods' spins are given where their lowest configuration's differs. A dipole is positive if the second atom's end is. The next configuration's energy is over the lowest's, and is given only where one that was run lies within 1 eV. It has to differ in its numbers of σ, π, δ or φ electrons, or of doubly filled orbitals.", "values": [{"distance_Å": 0.35, "screening": 0.0908, "electrons": "37 σ, 38 π, 20 δ, 4 φ", "spin": 3, "S²": 3.76, "highest_filled_level_eV": -4.62, "dipole_D": -0.43, "spin_in_other_methods": {"LDA": 1, "ωB97M-V": 1}, "next_configuration_eV": 0.02, "starts_tried": 14}, {"distance_Å": 0.4, "screening": 0.072, "electrons": "37 σ, 38 π, 20 δ, 4 φ", "spin": 3, "S²": 3.76, "highest_filled_level_eV": -4.87, "dipole_D": -0.61, "next_configuration_eV": 0.22, "starts_tried": 13}, {"distance_Å": 0.45, "screening": 0.0587, "electrons": "36 σ, 39 π, 20 δ, 4 φ", "spin": 1, "S²": 0.76, "highest_filled_level_eV": -4.59, "dipole_D": -2.96, "spin_in_other_methods": {"PBE0": 3, "Hartree–Fock": 3}, "next_configuration_eV": 0.0, "starts_tried": 16}, {"distance_Å": 0.5, "screening": 0.0486, "electrons": "36 σ, 40 π, 20 δ, 3 φ", "spin": 1, "S²": 0.75, "highest_filled_level_eV": -3.79, "dipole_D": -3.21, "spin_in_other_methods": {"Hartree–Fock": 3}, "next_configuration_eV": 0.38, "starts_tried": 23}, {"distance_Å": 0.6, "screening": 0.0332, "electrons": "38 σ, 40 π, 20 δ, 1 φ", "spin": 1, "S²": 0.75, "highest_filled_level_eV": -3.46, "dipole_D": 1.23, "next_configuration_eV": 0.89, "starts_tried": 22}, {"distance_Å": 0.7, "screening": 0.0223, "electrons": "38 σ, 44 π, 17 δ", "spin": 1, "S²": 0.76, "highest_filled_level_eV": -2.39, "dipole_D": 1.05, "next_configuration_eV": 0.26, "starts_tried": 19}, {"distance_Å": 0.8, "screening": 0.0155, "electrons": "39 σ, 44 π, 16 δ", "spin": 1, "S²": 0.76, "highest_filled_level_eV": -1.61, "dipole_D": 1.22, "next_configuration_eV": 0.14, "starts_tried": 10}, {"distance_Å": 0.9, "screening": 0.0111, "electrons": "39 σ, 44 π, 16 δ", "spin": 1, "S²": 0.75, "highest_filled_level_eV": -1.56, "dipole_D": -5.31, "starts_tried": 8}, {"distance_Å": 1.0, "screening": 0.0079, "electrons": "39 σ, 44 π, 16 δ", "spin": 1, "S²": 0.75, "highest_filled_level_eV": -4.15, "dipole_D": 1.22, "starts_tried": 7}, {"distance_Å": 1.1, "screening": 0.00554, "electrons": "39 σ, 44 π, 16 δ", "spin": 1, "S²": 0.76, "highest_filled_level_eV": -5.86, "dipole_D": 0.48, "starts_tried": 6}, {"distance_Å": 1.2, "screening": 0.00385, "electrons": "39 σ, 44 π, 16 δ", "spin": 1, "S²": 0.76, "highest_filled_level_eV": -6.11, "dipole_D": -0.2, "next_configuration_eV": 0.87, "starts_tried": 6}, {"distance_Å": 1.3, "screening": 0.00267, "electrons": "39 σ, 44 π, 16 δ", "spin": 1, "S²": 0.76, "highest_filled_level_eV": -5.79, "dipole_D": -0.9, "next_configuration_eV": 0.05, "starts_tried": 6}, {"distance_Å": 1.4, "screening": 0.00182, "electrons": "40 σ, 43 π, 16 δ", "spin": 1, "S²": 0.75, "highest_filled_level_eV": -5.62, "dipole_D": -0.88, "next_configuration_eV": 0.5, "starts_tried": 6}, {"distance_Å": 1.5, "screening": 0.00123, "electrons": "40 σ, 43 π, 16 δ", "spin": 1, "S²": 0.75, "highest_filled_level_eV": -5.44, "dipole_D": -1.39, "next_configuration_eV": 0.84, "starts_tried": 9}, {"distance_Å": 1.6, "screening": 0.000817, "electrons": "40 σ, 43 π, 16 δ", "spin": 1, "S²": 0.75, "highest_filled_level_eV": -5.32, "dipole_D": -1.78, "starts_tried": 9}, {"distance_Å": 1.8, "screening": 0.000308, "electrons": "40 σ, 43 π, 16 δ", "spin": 1, "S²": 0.76, "highest_filled_level_eV": -5.18, "dipole_D": -2.36, "starts_tried": 11}, {"distance_Å": 2.0, "screening": 4.91e-05, "electrons": "40 σ, 43 π, 16 δ", "spin": 1, "S²": 0.76, "highest_filled_level_eV": -5.1, "dipole_D": -2.77, "starts_tried": 11}, {"distance_Å": 2.2, "screening": -7.95e-05, "electrons": "40 σ, 43 π, 16 δ", "spin": 1, "S²": 0.76, "highest_filled_level_eV": -5.05, "dipole_D": -3.09, "starts_tried": 12}, {"distance_Å": 2.4, "screening": -0.000138, "electrons": "40 σ, 43 π, 16 δ", "spin": 1, "S²": 0.76, "highest_filled_level_eV": -5.01, "dipole_D": -3.34, "starts_tried": 12}]}, "convergence_with_the_basis": [{"distance_Å": 0.5, "r²SCAN_eV": {"double_zeta": 3455.6, "triple_zeta": 3419.8, "quadruple_zeta": 3397.3}, "triple_over_quadruple_in_%": 0.7}, {"distance_Å": 1.0, "r²SCAN_eV": {"double_zeta": 282.7, "triple_zeta": 278.1, "quadruple_zeta": 277.1}, "triple_over_quadruple_in_%": 0.4}, {"distance_Å": 1.5, "r²SCAN_eV": {"double_zeta": 29.46, "triple_zeta": 28.95, "quadruple_zeta": 28.78}, "triple_over_quadruple_in_%": 0.6}, {"distance_Å": 1.8, "r²SCAN_eV": {"double_zeta": 6.188, "triple_zeta": 6.027, "quadruple_zeta": 5.96}, "triple_over_quadruple_in_%": 1.1}], "against_VASP": {"about": "How close VASP's PAW files can come. These are other runs than those above: r²SCAN without spin and with Fermi smearing of 0.3 eV, for the pair and its atoms, so that both codes treat spin and occupations alike. The values are free energies. VASP had its PBE-made files, a cubic box of 11 Å and the stated cutoff. Its error is against PySCF with all electrons, and includes those of its frozen cores, its overlapping spheres, its cutoff and its box, and that of PySCF's basis. The box's reached 3.5% in tests with Cs, at 3 eV. VASP's error is given as a percentage only where the all-electron repulsion is over 3 eV. A null is a run that didn't converge or finish, as VASP's may not where its spheres overlap far.", "values": [{"distance_Å": 1.1, "all_electrons_eV": 177.4, "VASP_eV": {"Ag and Te at 400 eV": 61.82, "Ag_pv and Te at 400 eV": 84.3, "Ag_sv_GW and Te_sv_GW at 900 eV": 175.6}, "error_in_%": {"Ag and Te at 400 eV": -65.2, "Ag_pv and Te at 400 eV": -52.5, "Ag_sv_GW and Te_sv_GW at 900 eV": -1.0}}, {"distance_Å": 1.2, "all_electrons_eV": 112.8, "VASP_eV": {"Ag and Te at 400 eV": 48.13, "Ag_pv and Te at 400 eV": 64.17, "Ag_sv_GW and Te_sv_GW at 900 eV": 112.7}, "error_in_%": {"Ag and Te at 400 eV": -57.3, "Ag_pv and Te at 400 eV": -43.1, "Ag_sv_GW and Te_sv_GW at 900 eV": -0.1}}, {"distance_Å": 1.3, "all_electrons_eV": 71.73, "VASP_eV": {"Ag and Te at 400 eV": 37.96, "Ag_pv and Te at 400 eV": 48.69, "Ag_sv_GW and Te_sv_GW at 900 eV": 72.96}, "error_in_%": {"Ag and Te at 400 eV": -47.1, "Ag_pv and Te at 400 eV": -32.1, "Ag_sv_GW and Te_sv_GW at 900 eV": 1.7}}, {"distance_Å": 1.4, "all_electrons_eV": 45.52, "VASP_eV": {"Ag and Te at 400 eV": 29.33, "Ag_pv and Te at 400 eV": 35.8, "Ag_sv_GW and Te_sv_GW at 900 eV": 46.58}, "error_in_%": {"Ag and Te at 400 eV": -35.6, "Ag_pv and Te at 400 eV": -21.4, "Ag_sv_GW and Te_sv_GW at 900 eV": 2.3}}, {"distance_Å": 1.5, "all_electrons_eV": 28.64, "VASP_eV": {"Ag and Te at 400 eV": 21.51, "Ag_pv and Te at 400 eV": 25.0, "Ag_sv_GW and Te_sv_GW at 900 eV": 29.09}, "error_in_%": {"Ag and Te at 400 eV": -24.9, "Ag_pv and Te at 400 eV": -12.7, "Ag_sv_GW and Te_sv_GW at 900 eV": 1.6}}, {"distance_Å": 1.6, "all_electrons_eV": 17.66, "VASP_eV": {"Ag and Te at 400 eV": 14.71, "Ag_pv and Te at 400 eV": 16.44, "Ag_sv_GW and Te_sv_GW at 900 eV": 17.75}, "error_in_%": {"Ag and Te at 400 eV": -16.7, "Ag_pv and Te at 400 eV": -6.9, "Ag_sv_GW and Te_sv_GW at 900 eV": 0.5}}, {"distance_Å": 1.8, "all_electrons_eV": 5.732, "VASP_eV": {"Ag and Te at 400 eV": 5.219, "Ag_pv and Te at 400 eV": 5.549, "Ag_sv_GW and Te_sv_GW at 900 eV": 5.679}, "error_in_%": {"Ag and Te at 400 eV": -8.9, "Ag_pv and Te at 400 eV": -3.2, "Ag_sv_GW and Te_sv_GW at 900 eV": -0.9}}, {"distance_Å": 2.0, "all_electrons_eV": 0.582, "VASP_eV": {"Ag and Te at 400 eV": 0.435, "Ag_pv and Te at 400 eV": 0.497, "Ag_sv_GW and Te_sv_GW at 900 eV": 0.542}}, {"distance_Å": 2.2, "all_electrons_eV": -1.536, "VASP_eV": {"Ag and Te at 400 eV": -1.593, "Ag_pv and Te at 400 eV": -1.568, "Ag_sv_GW and Te_sv_GW at 900 eV": -1.556}}, {"distance_Å": 2.4, "all_electrons_eV": -2.262, "VASP_eV": {"Ag and Te at 400 eV": -2.277, "Ag_pv and Te at 400 eV": -2.262, "Ag_sv_GW and Te_sv_GW at 900 eV": -2.268}}]}, "run_times": ["a free atom's levels in PySCF, in r²SCAN and then Hartree–Fock, to choose its frozen core, 2 runs (1 atoms): 4 to 5 s each on 16 vCPUs (AMD EPYC).", "all-electron runs of a free atom in PySCF: a search of its configurations in r²SCAN, and then LDA, PBE0, ωB97M-V, Hartree–Fock, MP2 and CCSD(T), 2 runs (1 atoms): 67 to 75 s each on 16 vCPUs (AMD EPYC).", "all-electron runs of the pair at each distance in PySCF: a search of its configurations in r²SCAN, and then LDA, PBE0, ωB97M-V, Hartree–Fock, MP2 and CCSD(T) (2 atoms): 3,621 s on 32 vCPUs (AMD EPYC).", "a search of the pair's configurations, in all-electron Hartree–Fock in PySCF (2 atoms): 810 s on 16 vCPUs (AMD EPYC).", "all-electron runs of a free atom in PySCF, from each high-spin filling of its s and d orbitals: r²SCAN, LDA, PBE0, ωB97M-V, Hartree–Fock, MP2 and CCSD(T) (1 atoms): 29 s on 16 vCPUs (AMD EPYC).", "all-electron r²SCAN single points without spin in PySCF, of the pair and its atoms (2 atoms): 129 s on 16 vCPUs (AMD EPYC)."]}